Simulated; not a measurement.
{"title": "HF turning NH₂ into NH₃, on AlN(0001), with NH₂ on three in four of the top Al atoms and NH₃ on the rest", "sort": "an anion's removal by an acid", "process": "chemical etching, by neutral molecules or atoms in a vacuum, with no ions, light or solvent", "equation": "*Al + *NH₂ + HF(g) → *Al–F + NH₃(g)", "notation": "A star marks an atom that is bound to the rest of the solid, a dot a dangling bond, and (g) one molecule or atom in the gas.", "surface": "AlN(0001), with NH₂ on three in four of the top Al atoms and NH₃ on the rest.", "molecules": ["HF, hydrogen fluoride"], "series": [{"series": "A molecule parts over two of the surface's atoms (the proton's relay: none; the surface: AlN(0001), with NH₂ on three in four of the top Al atoms and NH₃ on the rest; the atoms to which its halves are drawn: Al and NH₂)", "what_changes": "the etchant", "here": "HF"}, {"series": "A molecule parts over two of the surface's atoms (the etchant: HF; the surface: AlN(0001), with NH₂ on three in four of the top Al atoms and NH₃ on the rest; the atoms to which its halves are drawn: Al and NH₂)", "what_changes": "the proton's relay", "here": "none"}, {"series": "A molecule parts over two of the surface's atoms (the etchant: HF; the proton's relay: none; the atoms to which its halves are drawn: a cation and NH₂)", "what_changes": "the surface and its site", "here": "AlN(0001), with NH₂ on three in four of the top Al atoms and NH₃ on the rest; Al and NH₂"}], "method": {"slab": "The slab was cut from the bulk crystal, with 4 bilayers, and H on three in four of the back's N atoms, which fills its bands. The lowest 2 bilayers and those H are held. The best arrangements from annealing with the learned potential PET-MAD-S were at most 0.01 eV lower in DFT. For this record DFT relaxed all but the 57 held atoms of the slab's 144 (Al₄₈N₆₀H₃₆), in a periodic cell of 10.75 by 10.75 Å at 120° (1.00 nm²) that is 27.5 Å high. The cell's sides and the held atoms' places were set beforehand, with our DFT code, another plane-wave PAW code.", "dft": "Plane-wave PAW DFT in VASP 6.6.1, with a cutoff of 500 eV, the Γ point alone, Gaussian smearing of 0.01 eV and a dipole correction. Each gas is one molecule in a box, at the same cutoff. The PAW datasets are VASP's Al, F_GW_new, H_GW and N_GW_new, whose projectors are applied in real space on slabs. Structures were converged on r²SCAN+rVV10's own forces, to 0.03 eV/Å unless a doubt says otherwise, by our optimiser, in which a learned potential only chooses the next point. Each energy is then a single point from a fresh start, with its total moment held at a whole number. Where a closed shell on a slab had orbitals that polarise easily, or a narrow gap, a start with opposed moments was tried too, and a triplet if that won, if the gap was narrow or, in r²SCAN+rVV10, if one atom had filled and empty levels close together. A molecule with a small gap was tried at other total moments. Other methods began from r²SCAN+rVV10's moments, and on a slab kept an open shell's total. The lowest state is given, and that search can miss a lower one. The values in HSE06-D3(BJ), rev-vdW-DF2 and RPBE are such single points on r²SCAN+rVV10's structures, and not those methods' own minima or saddles. RPBE has no dispersion term, so can put a state that dispersion binds, as it does a large adsorbed molecule, far too high. Short launches in RPBE start each run, seed its spins, and print the charges of r²SCAN+rVV10's orbitals, which they then hold still. Their energies and forces, of which VASP can warn, aren't used. HSE06's exact exchange is on VASP's coarser grid (PRECFOCK = Fast), which by an estimate puts about 1% of such cases off by 0.02 to 0.05 eV, or over 10% of a small value.", "search": "Paths were searched with the potential PET-MAD (PET-MAD-S 1.6, learned from r²SCAN without spin), with D3(BJ) added. From 5 choices of reacting atoms it relaxed 179 poses with the bonds half made, tried to climb from 30 of them to saddles, and drove the bonds from 16 other starts, and found 10 paths, repeats included. The choices were of these sorts: over two bonded atoms; over two atoms that aren't bonded. 4 of the lowest paths were then tried in DFT. The record gives one that runs downhill from the gas if there is one, and otherwise the lowest, preferring those without side reactions. Each saddle has a negative curvature in DFT, and was followed down on both sides. A lower path, or another reaction altogether, may exist. Any barrier between the gas and the path's start wasn't searched for in DFT. Beside those counts, a second search from 38 new starts, with another learned potential, offered DFT two further paths. The path that is given came from it. The lowest product was also sought by a second search, from new starts.", "zero_point_terms": "They are harmonic, from the vibrations of 9 atoms at and around the reacting bonds, with all the others held. DFT's are from central differences of 0.03 Å, which soften the turning of an X–H, so that a free H₂'s or HF's reads up to about 200i cm⁻¹. "}, "known_errors": ["This sort of step hasn't been checked against measurements. Where 17 saddles from the same search were set against experiments, mostly for small molecules on silicon and metals, r²SCAN+rVV10's energy from the gas was off by 0.38 eV on average (70% of their mean size), and too low in 16. These checks, and any counts of repeated searches, are from calculations in our DFT code, another code. The quickest 26 of 28 steps that were searched afresh in both codes had the same sort of outcome, though in one a search found only a part of the path. Their r²SCAN+rVV10 barriers and other energies differed by a mean 0.018 eV (under 2%), and by at most 0.05 eV but for two reaction energies (0.13 and 0.28 eV), whose searches probably found different products. The other 2 weren't compared.", "In a random 44 steps with a whole barrier, a harder search from another seed moved that by a mean 0.04 eV (3%), and lowered no highest saddle by over 0.05 eV, but in two it found only a barrier 0.3 or 0.5 eV (5 or 48%) higher. Of eight with a partial or stray path, it lowered one by 1.05 eV (75% of those barriers' mean). Of 11 with no barrier, it gave a saddle in one. ", "Energies are electronic ones, extrapolated to no smearing, with no zero-point, thermal or entropy terms and no spin–orbit coupling. They hold for this slab and coverage, and the slab's size wasn't varied for this case."], "doubts": ["Some of these results are doubtful; see the notes after them."], "reacting_bonds": {"mechanism_searched": "The molecule's F goes to Al. Its H goes to NH₂, which leaves as NH₃.", "site_and_mechanism": "over two bonded atoms", "bonds_to_form": ["Al86–F145", "N110–H146"], "bonds_to_break": ["F145–H146"], "bonds_free_to_break_or_stay": ["N110–Al86"]}, "outcome": "One saddle was found on the path.", "values": [{"quantity": "barrier, for a later part of the step", "definition": "The energy of the saddle less that of the path's start.", "eV": {"r²SCAN+rVV10": 1.61, "HSE06-D3(BJ)": 1.62, "rev-vdW-DF2": 1.66, "RPBE": 2.0}, "agreement": "The slab's 3 methods with dispersion span 0.05 eV, or 3% of r²SCAN+rVV10's value.", "zero_point_term_to_add_eV": {"r²SCAN+rVV10": 0.04}}, {"quantity": "saddle's energy from the gas, for a later part of the step", "definition": "The energy of the saddle less that of the reactants apart. It's negative where the saddle lies below the gas's level.", "eV": {"r²SCAN+rVV10": 0.71, "HSE06-D3(BJ)": 0.79, "rev-vdW-DF2": 0.82, "RPBE": 1.5}, "agreement": "The slab's 3 methods with dispersion agree on the sign, and span 0.11 eV, or 15% of r²SCAN+rVV10's value. RPBE, without dispersion, has the same sign as r²SCAN+rVV10.", "zero_point_term_to_add_eV": {"r²SCAN+rVV10": 0.16}}, {"quantity": "reverse barrier, for a part of the step", "definition": "The energy of the saddle less that of the path's end.", "eV": {"r²SCAN+rVV10": 1.23, "HSE06-D3(BJ)": 1.1, "rev-vdW-DF2": 1.14, "RPBE": 1.11}, "agreement": "The slab's 3 methods with dispersion span 0.13 eV, or 11% of r²SCAN+rVV10's value.", "zero_point_term_to_add_eV": {"r²SCAN+rVV10": -0.02}}, {"quantity": "reaction energy", "definition": "The energy of the products apart less that of the reactants apart. It's negative where the step releases energy. The surface after was relaxed from this path's end, and may not be in its lowest form.", "eV": {"r²SCAN+rVV10": -1.65, "HSE06-D3(BJ)": -1.5, "rev-vdW-DF2": -1.6, "RPBE": -1.89}, "agreement": "The slab's 3 methods with dispersion agree on the sign, and span 0.15 eV, or 9% of r²SCAN+rVV10's value. RPBE, without dispersion, has the same sign as r²SCAN+rVV10.", "zero_point_term_to_add_eV": {"r²SCAN+rVV10": 0.01}}, {"quantity": "reaction energy to the lowest product found", "definition": "The same equation's energy, to the lowest product of a separate search over sites and conformers, which a learned potential proposed and DFT relaxed. No path to that product was calculated. This case's series take this value. Its route or site: over two bonded atoms. In it Al86 is bonded to F145, N77, N73 and N74; F145 is bonded to Al86.", "eV": {"r²SCAN+rVV10": -1.71, "HSE06-D3(BJ)": -1.56, "rev-vdW-DF2": -1.66, "RPBE": -1.95}, "agreement": "The slab's 3 methods with dispersion agree on the sign, and span 0.15 eV, or 9% of r²SCAN+rVV10's value. RPBE, without dispersion, has the same sign as r²SCAN+rVV10."}, {"quantity": "reaction energy before anything leaves", "definition": "The energy of the path's end less that of the reactants apart.", "eV": {"r²SCAN+rVV10": -0.52, "HSE06-D3(BJ)": -0.31, "rev-vdW-DF2": -0.32, "RPBE": 0.4}, "agreement": "The slab's 3 methods with dispersion agree on the sign, and span 0.21 eV, or 40% of r²SCAN+rVV10's value. RPBE, without dispersion, has the opposite sign to r²SCAN+rVV10.", "zero_point_term_to_add_eV": {"r²SCAN+rVV10": 0.18}}, {"quantity": "desorption energy of what leaves", "definition": "The energy of the products apart less that of the path's end. It includes the surface's relaxation afterwards, and no barrier to it was searched for.", "eV": {"r²SCAN+rVV10": -1.13, "HSE06-D3(BJ)": -1.19, "rev-vdW-DF2": -1.27, "RPBE": -2.29}, "agreement": "The slab's 3 methods with dispersion agree on the sign, and span 0.14 eV, or 12% of r²SCAN+rVV10's value. RPBE, without dispersion, has the same sign as r²SCAN+rVV10.", "zero_point_term_to_add_eV": {"r²SCAN+rVV10": -0.17}}], "rate_constants": {"about": "log₁₀ of rates in s⁻¹ over one saddle at one site, by harmonic transition-state theory. Each takes its method's energies, and r²SCAN+rVV10's quantum vibrations of the atoms that the zero-point terms cover, with those under 50 cm⁻¹ raised to that. The spread is that of the methods with dispersion. It isn't the whole error, since tunnelling, other paths, anharmonic motion and the other atoms' entropy are left out. None is given where a barrier is too low for the theory, or from a molecule that the method binds by under 3kT. They haven't been checked against measurements, and aren't rates of growth or etching.", "tables": [{"of": "From the gas over the saddle. It's for a free site and an ideal gas at 1 Torr, and holds while adsorbed molecules mostly desorb again. None is given where they would mostly fill the site. That saddle is only a later part's, and an earlier one may lie higher.", "rates": [{"celsius": 250, "log10_per_second": {"r²SCAN+rVV10": -6.3, "HSE06-D3(BJ)": -7.0, "rev-vdW-DF2": -7.4, "RPBE": -13.9}, "spread_in_decades": 1.1}, {"celsius": 600, "log10_per_second": {"r²SCAN+rVV10": -3.2, "HSE06-D3(BJ)": -3.6, "rev-vdW-DF2": -3.8, "RPBE": -7.7}, "spread_in_decades": 0.6}]}, {"of": "From the path's start over the saddle. The molecule can desorb instead, so this doesn't rank gases by how readily they react. That saddle is only a later part's, and an earlier one may lie higher.", "rates": [{"celsius": 25, "log10_per_second": {"r²SCAN+rVV10": -15.4, "HSE06-D3(BJ)": -15.6, "rev-vdW-DF2": -16.4, "RPBE": -22.0}, "spread_in_decades": 1.0}, {"celsius": 250, "log10_per_second": {"r²SCAN+rVV10": -3.4, "HSE06-D3(BJ)": -3.5, "rev-vdW-DF2": -4.0, "RPBE": -7.2}, "spread_in_decades": 0.6}, {"celsius": 600, "log10_per_second": {"r²SCAN+rVV10": 2.9, "HSE06-D3(BJ)": 2.9, "rev-vdW-DF2": 2.6, "RPBE": 0.7}, "spread_in_decades": 0.3}]}]}, "states": {"about": "All of these are r²SCAN+rVV10's, unless a key names another method. An atom's number is its place in the cell, and a bonded neighbour is any atom within about 1.3 times the sum of the covalent radii, which at a saddle can be a mere contact. Energies count from the surface before the step, with any arriving gas far away. An imaginary wavenumber is from DFT's curvature along a direction that the optimiser's model gave, so its size is roughly a lower limit. Stiff vibrations are the harmonic ones above 1300 cm⁻¹, of the atoms around the reacting bonds alone. A slab's gap and edges are those of the whole thin slab at its k-points, surface states and underside included, so they aren't the material's own. Where a molecule has no bound empty level, its LUMO is a state of its box. The dipole is the whole cell's, and is positive where its positive end is on top. Bader's charges are from VASP's smooth valence density, in basins that critic2 found, and in tests lay up to 0.23 e from those of our DFT code (about 6% of Si's, and 10% of H's). ", "in_order": [{"state": "the surface before the step", "is": "a minimum", "lengths_Å": {"N110–Al86": 1.86}, "stiff_vibrations_per_cm": [1605, 3388, 3518], "bonded_neighbours_Å": {"Al86": "N110 1.86, N77 1.89, N73 1.89, N74 1.90", "N110": "H112 1.01, H111 1.02, Al86 1.86"}, "bader_charges_e": {"Al86": 2.41, "N110": -1.62}, "gap_eV": {"r²SCAN+rVV10": 2.84, "HSE06-D3(BJ)": 3.42}, "band_edges_from_the_vacuum_eV": {"r²SCAN+rVV10": {"highest_filled": -5.24, "lowest_empty": -2.39}, "HSE06-D3(BJ)": {"highest_filled": -5.89, "lowest_empty": -2.47}}, "dipole_e_Å": -0.87}, {"state": "the arriving gas", "is": "a molecule of HF", "lengths_Å": {"F145–H146": 0.92}, "stiff_vibrations_per_cm": [4055], "bonded_neighbours_Å": {"F145": "H146 0.92", "H146": "F145 0.92"}, "bader_charges_e": {"F145": -0.77, "H146": 0.77}, "homo_lumo_gap_eV": {"r²SCAN+rVV10": 9.72, "HSE06-D3(BJ)": 10.73}}, {"state": "the path's start", "is": "a minimum", "energy_eV": -0.89, "lengths_Å": {"Al86–F145": 4.01, "N110–H146": 1.09, "F145–H146": 1.42, "N110–Al86": 1.91}, "stiff_vibrations_per_cm": [1456, 1652, 1687, 2377, 2962, 3361], "bonded_neighbours_Å": {"Al86": "N73 1.87, N77 1.87, N74 1.88, N110 1.91", "N110": "H112 1.02, H111 1.04, H146 1.09, Al86 1.91", "F145": "none", "H146": "N110 1.09"}, "bader_charges_e": {"Al86": 2.41, "N110": -1.61, "F145": -0.81, "H146": 0.58, "sum over the atoms from the gas": -0.23}, "gap_eV": {"r²SCAN+rVV10": 2.65, "HSE06-D3(BJ)": 3.23}, "dipole_e_Å": -1.4}, {"state": "the saddle", "is": "a saddle", "energy_eV": 0.71, "lengths_Å": {"Al86–F145": 2.76, "N110–H146": 1.02, "F145–H146": 1.59, "N110–Al86": 1.93}, "angles_deg": {"H146–F145–Al86": 62, "N110–Al86–F145": 55, "F145–H146–N110": 122, "Al86–N110–H146": 107}, "imaginary_wavenumber_per_cm": 209, "stiff_vibrations_per_cm": [1565, 1703, 2997, 3250, 3341], "bonded_neighbours_Å": {"Al86": "N73 1.88, N77 1.88, N74 1.90, N110 1.93", "N110": "H112 1.02, H146 1.02, H111 1.04, Al86 1.93", "F145": "none", "H146": "N110 1.02"}, "bader_charges_e": {"Al86": 2.42, "N110": -1.59, "F145": -0.84, "H146": 0.54}, "gap_eV": {"r²SCAN+rVV10": 2.6, "HSE06-D3(BJ)": 3.17}, "dipole_e_Å": -0.89}, {"state": "the path's end", "is": "a minimum", "energy_eV": -0.52, "lengths_Å": {"Al86–F145": 1.97, "N110–H146": 1.01, "F145–H146": 2.13, "N110–Al86": 2.02}, "stiff_vibrations_per_cm": [1663, 1707, 3044, 3126, 3551], "bonded_neighbours_Å": {"Al86": "N77 1.89, N73 1.90, N74 1.95, N110 2.02, F145 1.97", "N110": "H146 1.01, H112 1.03, H111 1.04, Al86 2.02", "F145": "Al86 1.97, Al85 2.01, Al89 2.01", "H146": "N110 1.01"}, "bader_charges_e": {"Al86": 2.44, "N110": -1.48, "F145": -0.93, "H146": 0.42}, "gap_eV": {"r²SCAN+rVV10": 3.02, "HSE06-D3(BJ)": 3.61}, "dipole_e_Å": -0.62, "other_bonds_since_the_reactants": "Al85–F145 and Al89–F145 formed"}, {"state": "the surface after the step", "is": "a minimum", "lengths_Å": {"Al86–F145": 1.72}, "bonded_neighbours_Å": {"Al86": "F145 1.72, N77 1.87, N74 1.88, N73 1.88", "F145": "Al86 1.72"}, "bader_charges_e": {"Al86": 2.43, "F145": -0.88}, "gap_eV": {"r²SCAN+rVV10": 2.66, "HSE06-D3(BJ)": 3.24}, "band_edges_from_the_vacuum_eV": {"r²SCAN+rVV10": {"highest_filled": -5.24, "lowest_empty": -2.59}, "HSE06-D3(BJ)": {"highest_filled": -5.9, "lowest_empty": -2.67}}, "dipole_e_Å": -0.97}, {"state": "the leaving gas", "is": "a molecule of NH₃", "lengths_Å": {"N110–H146": 1.01}, "stiff_vibrations_per_cm": [1662, 1662, 3443, 3565, 3565], "bonded_neighbours_Å": {"N110": "H146 1.01, H111 1.01, H112 1.01", "H146": "N110 1.01"}, "bader_charges_e": {"N110": -1.2, "H146": 0.39}, "homo_lumo_gap_eV": {"r²SCAN+rVV10": 6.21, "HSE06-D3(BJ)": 6.76}}]}, "structures": {"about": "Positions in Å of the reacting groups and the atoms that hold them, with the vacuum along +z. The minima and saddles are r²SCAN+rVV10's. The slab is periodic in its plane, so two bonded atoms may be printed a cell apart.", "the path's start": "N73 -1.80 6.21 14.44; N74 -1.79 9.31 14.42; N77 0.89 7.76 14.45; Al85 -0.90 4.66 15.01; Al86 -0.90 7.76 14.99; Al89 1.80 6.22 15.10; N110 -0.89 7.94 16.89; H111 -0.04 8.54 17.05; H112 -1.69 8.50 17.19; F145 -0.38 6.28 18.69; H146 -0.74 7.18 17.64", "the saddle": "N73 -1.78 6.21 14.48; N74 -1.80 9.32 14.40; N77 0.89 7.75 14.49; Al85 -0.91 4.63 15.04; Al86 -0.91 7.77 15.05; Al89 1.82 6.22 15.16; N110 -1.14 8.26 16.90; H111 -0.22 8.69 17.11; H112 -1.92 8.88 17.13; F145 0.02 6.29 17.18; H146 -1.09 7.40 17.45", "the path's end": "N73 -1.85 6.21 14.43; N74 -1.77 9.28 14.45; N77 0.92 7.79 14.44; Al85 -0.87 4.72 15.11; Al86 -0.85 7.68 15.09; Al89 1.73 6.21 15.19; N110 -1.03 8.18 17.04; H111 -0.13 8.64 17.26; H112 -1.83 8.80 17.26; F145 -0.04 6.23 16.14; H146 -1.07 7.36 17.62"}, "notes_on_the_results": {"doubts": ["The slab is undoped, so the field of the crystal's spontaneous polarisation isn't screened by carriers. Its lowest empty level lies at its back, which narrows its gap and can take an adsorbate's electron.", "At the path's start F145–H146 parted already. No saddle was located for that, and one may lie higher.", "What leaves is still bonded at the path's end (Al86–N110), yet its leaving costs little or nothing. The surface's rearrangement afterwards probably hides that cost, so the desorption energy and the largest rise may be far too low."]}, "run_times": ["search for the step's paths with the learned potential PET-MAD and D3(BJ) (146 atoms): 2,822 s on 16 vCPUs (Intel Xeon).", "starts for a second search with the learned potential PET-MAD and D3(BJ) (146 atoms): 395 s on 8 vCPUs (AMD EPYC).", "searches for saddles and their ends with a learned potential, and not DFT (146 atoms): 40 s on one shared H100.", "single points on a second search's paths with the learned potential PET-MAD and D3(BJ) (146 atoms): 158 s on 4 vCPUs (AMD EPYC).", "r²SCAN+rVV10 relaxation in VASP, with the learned potential PET-MAD choosing the steps, 7 runs (142 to 144 atoms): 204 to 907 s each on 32 vCPUs (AMD EPYC).", "r²SCAN+rVV10 single point in VASP, after a rough start in RPBE, 10 runs (142 to 146 atoms): 193 to 630 s each on 32 vCPUs (AMD EPYC, Intel Xeon).", "r²SCAN+rVV10 relaxation of a molecule in VASP, with the learned potential PET-MAD choosing the steps, 3 runs (2 to 4 atoms): 79 to 119 s each on 8 vCPUs (AMD EPYC).", "r²SCAN+rVV10 single point of a molecule in VASP, after a rough start in RPBE, 3 runs (2 to 4 atoms): 85 to 98 s each on 8 vCPUs (AMD EPYC, Intel Xeon).", "r²SCAN+rVV10 search for saddles and their ends in VASP, with the learned potential PET-MAD choosing the steps (146 atoms): 2,644 s on 32 vCPUs (Intel Xeon).", "search for the lowest product with the learned potential PET-MAD and D3(BJ) (146 atoms): 548 s on 16 vCPUs (AMD EPYC).", "first guesses at the step's saddles with the learned potential PET-MAD and D3(BJ) (146 atoms): 732 s on 16 vCPUs (AMD EPYC).", "relaxations with a learned potential, and not DFT (142 atoms): 30 s on one shared H100.", "checks of the proposed structures with the learned potential PET-MAD and D3(BJ) (146 atoms): 32 s on 8 vCPUs (Intel Xeon).", "relaxations with the learned potential PET-MAD and D3(BJ) (142 atoms): 46 s on 8 vCPUs (Intel Xeon).", "rev-vdW-DF2 single point in VASP, after a rough start in RPBE, 6 runs (142 to 146 atoms): 129 to 236 s each on 16 vCPUs (AMD EPYC, Intel Xeon).", "RPBE single point in VASP, after a rough start in RPBE, 6 runs (142 to 146 atoms): 109 to 157 s each on 16 vCPUs (AMD EPYC, Intel Xeon).", "HSE06-D3(BJ) single point in VASP, after a rough start in RPBE, 6 runs (142 to 146 atoms): 308 to 836 s each on 32 vCPUs (AMD EPYC, Intel Xeon).", "rev-vdW-DF2 single point of a molecule in VASP, after a rough start in RPBE, 2 runs (2 to 4 atoms): 33 to 34 s each on 8 vCPUs (AMD EPYC).", "RPBE single point of a molecule in VASP, after a rough start in RPBE, 2 runs (2 to 4 atoms): 18 to 20 s each on 8 vCPUs (AMD EPYC).", "HSE06-D3(BJ) single point of a molecule in VASP, after a rough start in RPBE, 2 runs (2 to 4 atoms): 27 to 30 s each on 8 vCPUs (AMD EPYC).", "r²SCAN+rVV10 force constants by finite differences in VASP, 5 runs (142 to 146 atoms): 1,653 to 4,515 s each on 32 vCPUs (AMD EPYC).", "r²SCAN+rVV10 force constants by finite differences in VASP, 2 runs (2 to 4 atoms): 263 to 451 s each on 8 vCPUs (AMD EPYC)."]}